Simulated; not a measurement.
{"property": "how strain changes a hop's barrier", "host": "α-quartz", "formula": "SiO2", "defect": "an interstitial vanadium", "symbol": "V_i", "method": "Plane-wave PAW DFT, in a supercell of 144 sites with one k-point away from Γ, Gaussian smearing of 0.01 eV and no symmetry, at 0 K and without vibrations, dispersion or spin–orbit coupling. The starts are the lowest form and the highest saddle of the lowest path for long-range travel that a search with elastic bands had found in r²SCAN, without strain and with an older build. r²SCAN relaxed the atoms to 0.005 eV/Å without strain, and to 0.01 at each strain of the series. The saddle, to twice those forces, came from a minimum-mode search that tested its curvature and order once but not its ends, and was mostly followed by relaxations across that mode and our own Newton steps along it. HSE06 and PBEsol each moved the atoms again, without strain. Each method has its own lattice and elastic constants, and its cutoff's middle is 570 eV in r²SCAN, 510 eV in HSE06 and 510 eV in PBEsol. Each relaxed cell was searched for lower electronic states, with an open shell's net spin held. A strained one starts from the unstrained structure and magnetic order, so another form may come lower under strain. Dipoles come from the stress less the perfect supercell's, averaged over the defect's own symmetry. Charged formation energies have Kumagai and Oba's correction, with r²SCAN's static permittivity and its slope in the strain. Their dipoles take the band edge's own slope, in place of the program's estimated offset. A barrier is a plain difference of energies.", "known_error": "This kind missed its check against measurements. The main methods missed five measured migration volumes, all small, by 93% of their mean size on average. Only one was in a host with a gap, germanium, where r²SCAN has the right sign but over twice the size. No saddle's anisotropy was checked. A migration volume can depend on the supercell's size, mostly in oxides and Ge. In r²SCAN a larger supercell changed 13 of 77 migration volumes by over 10% and 0.5 Å³, with a median of 19% among those. Ten of them were among the 32 in oxides, and two among the five in Ge.", "definitions": "Strain and stress are positive in tension. The conventional cell's a lies along x and its b in the plane of x and y, and tensors are listed as xx, yy, zz, yz, xz and xy. The elastic dipole is minus the formation energy's slope in the strain, with the atoms' chemical potentials fixed. The relaxation volume is that energy's slope in the pressure, where 1 Å³ is 6.24 meV/GPa. It's the crystal's change of volume at a fixed number of sites. An atom's listed neighbours are only its nearest, and may leave out bonds that are over about a tenth longer. A charged defect's values depend on where its electrons go, and have the Fermi level tied to the valence band's top unless they name the conduction band. Where a strain splits either edge, dipoles and slopes take its mean. The barrier is the saddle's energy over the lowest form's, which needn't lie beside it, and leaves out the defect's formation. The migration dipole is the saddle's less the mean over the lowest form's orientations, and a positive migration volume means that pressure raises the barrier. Under biaxial strain the crystal is a film on the named plane with a free face, and under uniaxial stress a bar along the named direction with free sides, both by linear elasticity. Slopes are for the printed orientation under each equivalent plane or direction. The series takes at each sign the one that lowers the energy most, as if the defect could turn, and does so for the form and the saddle separately, so it gives the easiest copy of this hop, which needn't be enough for long-range travel. The barrier's slopes hold only while a strain splits the lowest form's orientations by less than kT.", "notes": ["In this host relaxation volumes, and the slopes that follow from them, can depend on the supercell's size. In r²SCAN a larger supercell changed 5 of 14 tested states' relaxation volumes in this host by 12 to 26%.", "The search for this path had a lower r²SCAN barrier in a larger supercell, so the barrier here, and any rate from it, probably depends on the cell's size.", "This charge needn't be the stable one at a given Fermi level.", "Without strain, one such path runs only along one line, or any equivalent one, and the search found none as low that spreads further.", "All the methods share a supercell and k-point that needn't have the host's symmetry. Where an unpaired electron has nearly equal orbitals to choose from, that can pick one or turn the dipole."], "host_crystal": {"space_group": "P3_221", "a_b_c_Å": {"r²SCAN": [4.919, 4.919, 5.416], "HSE06": [4.982, 4.982, 5.467], "PBEsol": [4.949, 4.949, 5.441]}, "volume_per_atom_Å3": {"r²SCAN": 12.61, "HSE06": 13.06, "PBEsol": 12.82}, "bulk_modulus_GPa": {"r²SCAN": 38, "HSE06": 32, "PBEsol": 31}, "elastic_constants_in_r²SCAN_GPa": {"C11": 86, "C12": 9, "C13": 12, "C14": 18, "C24": -18, "C33": 106, "C44": 59, "C56": 18, "C66": 39}, "band_gap_eV": {"r²SCAN": 6.61, "HSE06": 7.7, "PBEsol": 5.73}, "gap_under_pressure_meV_per_GPa": {"r²SCAN": 93.1, "HSE06": 105.0, "PBEsol": 78.1}}, "lowest_form": {"charge": 2, "net_spin_μB": 3, "structure_in_r²SCAN": {"point_group_within_0.04_Å": "1", "in_words": "One V lies between the sites, with 2 O at 2.07 to 2.08 Å, 4 O at 2.23 to 2.27 Å and 4 Si at 2.76 to 2.87 Å. The host's other largest moves are O by 0.49 Å, O by 0.43 Å and Si by 0.30 Å. The largest moments, in μB, are 2.66 on V.", "nearest_atoms_Å": ["V 0.00 0.00 0.00", "O 0.18 -2.05 -0.26", "O 0.23 2.04 0.34", "O -1.50 0.65 1.53", "O -1.59 -0.71 -1.44", "O 1.24 0.94 -1.66", "O 1.20 -0.89 1.71", "Si -1.25 2.22 1.05", "Si -1.30 -2.28 -0.97", "Si 1.29 -2.36 0.94", "Si 1.34 2.40 -0.85"]}, "Bader_charges_and_volumes_in_r²SCAN": "V +1.54 e and 11.4 Å³; the perfect host's O -1.68 e and 17.6 Å³; the perfect host's Si +3.37 e and 2.7 Å³", "elastic_dipole_eV": {"r²SCAN": [0.6, 5.3, -0.6, 1.0, -0.1, -0.4], "HSE06": [-0.1, 4.4, -2.1, 0.6, 0.0, -0.5], "PBEsol": [-0.3, 3.8, -1.5, 0.9, 0.0, -0.4]}, "relaxation_volume_Å3": {"r²SCAN": 8.4, "HSE06": 4.6, "PBEsol": 4.4}, "relaxation_volume_with_the_Fermi_level_at_the_conduction_band_Å3": {"r²SCAN": 38.2, "HSE06": 38.3, "PBEsol": 29.4}}, "saddle": {"charge": 2, "net_spin_μB": 3, "structure_in_r²SCAN": {"point_group_within_0.04_Å": "1", "in_words": "One V lies between the sites, with 4 O at 2.02 to 2.06 Å and 3 Si at 2.74 to 2.86 Å. The host's other largest moves are Si by 0.31 Å. The largest moments, in μB, are 2.68 on V.", "nearest_atoms_Å": ["V 0.00 0.00 0.00", "O -0.08 1.92 -0.64", "O 1.21 -1.22 1.11", "O -0.01 -1.81 -0.97", "O -1.83 0.71 0.64", "Si -1.57 2.24 0.02", "Si 1.13 -2.51 0.04", "Si 2.17 -0.05 1.87"]}, "Bader_charges_and_volumes_in_r²SCAN": "V +1.52 e and 12.6 Å³", "elastic_dipole_eV": {"r²SCAN": [0.9, 3.7, 0.3, -2.2, 1.0, -2.9], "HSE06": [0.7, 4.0, -0.7, -0.3, -0.5, -2.8], "PBEsol": [0.6, 3.1, -0.2, -0.3, -0.5, -2.2]}, "relaxation_volume_Å3": {"r²SCAN": 7.3, "HSE06": 7.5, "PBEsol": 6.8}, "relaxation_volume_with_the_Fermi_level_at_the_conduction_band_Å3": {"r²SCAN": 37.1, "HSE06": 41.2, "PBEsol": 31.8}}, "hop": {"largest_moves_between_its_ends": "V by (0.1, 0.0, -1.8) Å", "barrier_eV": {"r²SCAN": 0.55, "HSE06": 0.48, "PBEsol": 0.36}, "migration_dipole_eV": {"r²SCAN": [-2.1, 0.7, 0.9, -2.2, 1.0, -2.9], "HSE06": [-1.4, 1.8, 1.4, -0.3, -0.5, -2.8], "PBEsol": [-1.1, 1.4, 1.3, -0.3, -0.5, -2.2]}, "migration_volume_Å3": {"r²SCAN": -1.1, "HSE06": 2.9, "PBEsol": 2.4}, "slopes_of_the_barrier": {"meV_per_%_of_biaxial_strain": {"(0 0 1)": {"r²SCAN": 16, "HSE06": -2, "PBEsol": 0}}, "meV_per_%_of_strain_under_uniaxial_stress": {"[1 0 0]": {"r²SCAN": 15, "HSE06": 15, "PBEsol": 13}, "[1 1 0]": {"r²SCAN": 34, "HSE06": 14, "PBEsol": 13}, "[0 1 0]": {"r²SCAN": -30, "HSE06": -32, "PBEsol": -27}}}, "classical_rates_with_an_assumed_prefactor_of_1e13_per_s": {"at_400_°C": {"log10_of_hops_per_s": {"r²SCAN": 8.9, "HSE06": 9.4, "PBEsol": 10.3}, "factor_at_1_GPa_of_pressure": {"r²SCAN": 1.1, "HSE06": 0.74, "PBEsol": 0.77}, "range_of_the_methods_in_decades": 1.5}}}, "agreement_of_the_methods": "Each of the defect's volumes and slopes has 3 methods. Of the 9 that aren't close to zero, they differ on the sign of 2 (the migration volume and the biaxial slope for the barrier on (0 0 1)), and their range is a median 23% of the largest size.", "series_in_r²SCAN": {"hydrostatic_pressure": {"volume_change_%": [-1.5, 0.0, 1.5], "pressure_GPa": [0.59, 0.0, -0.55], "lowest_form": {"mean_distance_from_V_to_its_6_nearest_O_Å": [2.194, 2.197, 2.201]}, "saddle": {"mean_distance_from_V_to_its_4_nearest_O_Å": [2.05, 2.048, 2.048]}, "barrier_eV": [0.544, 0.549, 0.551]}, "biaxial_strain_on_(0 0 1)": {"strain_%": [-2.0, -1.0, 0.0, 1.0, 2.0], "stress_GPa": [-2.01, -0.96, 0.0, 0.89, 1.7], "volume_change_per_unit_strain": 1.77, "lowest_form": {"mean_distance_from_V_to_its_6_nearest_O_Å": [2.192, 2.195, 2.197, 2.2, 2.202]}, "saddle": {"mean_distance_from_V_to_its_4_nearest_O_Å": [2.068, 2.059, 2.048, 2.047, 2.048]}, "barrier_eV": [0.49, 0.529, 0.549, 0.562, 0.571]}, "uniaxial_stress_along_[1 0 0]_unless_another_is_named": {"strain_%": [-1.0, 0.0, 1.0], "stress_GPa": [-0.77, 0.0, 0.77], "volume_change_per_unit_strain": 0.74, "lowest_form": {"direction": ["[1 0 0]", null, "[0 1 0]"], "mean_distance_from_V_to_its_6_nearest_O_Å": [2.197, 2.197, 2.199]}, "saddle": {"direction": ["[1 1 0]", null, "[0 1 0]"], "mean_distance_from_V_to_its_4_nearest_O_Å": [2.061, 2.048, 2.051]}, "barrier_eV": [0.542, 0.549, 0.538]}}, "run_times": ["r²SCAN relaxation and search for lower states of the perfect supercell, in the DFT code (144 atoms): 97 s on 8 vCPUs (AMD EPYC).", "r²SCAN relaxation and search for lower states, in the DFT code (145 atoms): 319 s on 8 vCPUs (AMD EPYC).", "r²SCAN relaxations and searches for lower states under strain of the perfect supercell, in the DFT code, 5 runs (144 atoms): 147 to 279 s each on 8 vCPUs (AMD EPYC).", "r²SCAN relaxations and searches for lower states under strain, in the DFT code (145 atoms): 2,382 s on 8 vCPUs (Intel Xeon).", "r²SCAN saddle search and search for lower states, in the DFT code (145 atoms): 3,003 s on 8 vCPUs (Intel Xeon).", "r²SCAN saddle searches and searches for lower states under strain, in the DFT code (145 atoms): 4,274 s on 8 vCPUs (Intel Xeon).", "HSE06 relaxation and search for lower states of the perfect supercell, in the DFT code (144 atoms): 24 s on one H200.", "HSE06 relaxation and search for lower states, in the DFT code (145 atoms): 24 s on one H200.", "HSE06 saddle search and search for lower states, in the DFT code (145 atoms): 44 s on one H200.", "PBEsol relaxation and search for lower states of the perfect supercell, in the DFT code (144 atoms): 44 s on 8 vCPUs (AMD EPYC).", "PBEsol relaxation and search for lower states, in the DFT code (145 atoms): 130 s on 8 vCPUs (Intel Xeon).", "PBEsol saddle search and search for lower states, in the DFT code (145 atoms): 170 s on 8 vCPUs (AMD EPYC)."]}